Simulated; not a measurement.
{"formula": "La2Co2Si2C", "space_group": "C2/m", "property": "magnetic ground state among collinear orders", "method": {"name": "r²SCAN", "program": "dft", "known_error": "On metals of V to Ni other than oxides and halides in our tests, it told rightly whether a magnet has a net moment or is an antiferromagnet in 82 of 96, made strong magnets' net moments 14% too large on average, and gave moments to 13 of 22 that have no magnetic order. Its competing phases and elements may have used any of our builds. Put on one zero, their energies agreed within 0.13 meV per atom in nine of ten, but about one magnetic run in fifty ended in another state."}, "notes": ["The moments are spins alone, and a site's is that within a sphere whose radius is about 0.4 of its atom's shortest bond.", "r²SCAN puts the magnetic metals Cr, Fe and Co too low in energy beside many of their compounds, so one that has been made can seem unstable, most of all where that element is among its competing phases.", "Plain r²SCAN's moments in the antiferromagnetic metals that we tested were about right where the measured ones are large, but 1 to 2 μB too high where those are about 2 μB or less. Plain r²SCAN also gives moments, small or large, to many metals that have no magnetic order."], "caution": "Some of these results are doubtful; see the notes after them.", "structure": {"cell": {"a": 10.983, "b": 3.981, "c": 7.098, "beta": 126.91}, "sites": [["La", "4i", 0.4406, 0, 0.6902], ["Co", "4i", 0.1847, 0, 0.0701], ["Si", "4i", 0.1921, 0, 0.7556], ["C", "2a", 0, 0, 0]], "relaxed_in": "r²SCAN", "starting_structure": "a calculated one from the Alexandria database"}, "values": {"magnetic_order": "antiferromagnetic", "kind_of_order_is_decided_in_this_method": true, "net_moment_μB_per_formula_unit": 0.0, "site_moments_μB": {"Co": [0.55, -0.55]}, "list_of_orders": [{"order": "spins opposed in none of the Co–Co pairs at 2.98 Å, all at 3.55 Å, all at 5.86 Å, none at 5.88 Å and none at 6.57 Å", "energy_meV_per_magnetic_atom": -11.6}, {"order": "spins opposed in half of the Co–Co pairs at 2.98 Å, all at 3.55 Å, half at 5.86 Å, all at 5.88 Å and all at 6.57 Å", "energy_meV_per_magnetic_atom": -9.8}, {"order": "the ground state's order (spins opposed in half of the Co–Co pairs at 2.98 Å, all at 3.55 Å, half at 5.86 Å, all at 5.88 Å and none at 6.57 Å)", "energy_meV_per_magnetic_atom": -9.2}, {"order": "spins opposed in half of the Co–Co pairs at 2.98 Å, all at 3.55 Å, half at 5.86 Å, none at 5.88 Å and all at 6.57 Å", "energy_meV_per_magnetic_atom": -8.9}, {"order": "parallel spins", "energy_meV_per_magnetic_atom": 0}]}, "ground_state": {"method": "r²SCAN", "program": "dft", "energy_above_hull_meV_per_atom": 9}, "notes_on_the_results": {"notes": ["By their coarse meshes of k-points, the list's energies can be several meV off.", "Spins are opposed in half of the Co–Co pairs at 2.95 Å and in all at 3.55 Å. The spins form (111) layers 1.4 Å apart, two up and two down.", "This is the lowest state found from 15 collinear starts. The list's distances and energies, per Co, are from rougher runs with fewer k-points, on the structure relaxed from parallel spins. With the two compared states relaxed and with the full k-points, this state lies 15.7 meV per Co below parallel spins. The order that is lowest in the list ends 0.5 meV per Co above this one. The list leaves out further states, from −8.6 up."]}}